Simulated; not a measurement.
{"formula": "BaMoF6", "space_group": "P-1", "property": "magnetic ground state among collinear orders", "method": {"name": "r²SCAN+U (U = 2.7 eV on Mo)", "program": "dft", "known_error": "On oxides and halides with a U in our tests, it told rightly whether a magnet has a net moment or is an antiferromagnet in 158 of 184, missed measured ordered moments by 0.3 μB on average, and gave an order to 10 of 11 that really have none. Its competing phases and elements may have used one too. Put on one zero, their energies agreed within 0.13 meV per atom in nine of ten, but about one magnetic run in fifty ended in another state."}, "notes": ["The moments are spins alone, and a site's is that within a sphere whose radius is about 0.4 of its atom's shortest bond. That holds only a third to three quarters of a 4d or 5d ion's spin.", "A label such as F3 counts that element's sites, in the structure's order.", "The gap in r²SCAN+U may be too narrow, but a U on Mo or W can also open a gap in a crystal that is really a metal.", "With a U, an order of the d orbitals can distort a crystal far more than it really does."], "caution": "Some of these results are doubtful; see the notes after them.", "values": {"magnetic_order": "ferromagnetic", "kind_of_order_is_decided_in_this_method": false, "net_moment_μB_per_formula_unit": 2.0, "magnetisation_T": 0.2, "site_moments_μB": {"Mo": 1.1, "F3": 0.04}, "list_of_orders": [{"order": "spins opposed in all of the Mo–Mo pairs at 4.78 Å, none at 4.98 Å and none at 5.02 Å", "energy_meV_per_magnetic_atom": -0.2}, {"order": "spins opposed in all of the Mo–Mo pairs at 4.78 Å, all at 4.98 Å and all at 5.02 Å", "energy_meV_per_magnetic_atom": -0.1}, {"order": "spins opposed in all of the Mo–Mo pairs at 4.78 Å, all at 4.98 Å and none at 5.02 Å", "energy_meV_per_magnetic_atom": -0.1}, {"order": "spins opposed in all of the Mo–Mo pairs at 4.78 Å, none at 4.98 Å and all at 5.02 Å", "energy_meV_per_magnetic_atom": -0.1}, {"order": "parallel spins", "energy_meV_per_magnetic_atom": 0}]}, "structure": {"cell": {"a": 4.779, "b": 4.976, "c": 5.019, "alpha": 96.97, "beta": 97.14, "gamma": 97.62}, "sites": [["Ba", "1a", 0, 0, 0], ["Mo", "1h", 0.5, 0.5, 0.5], ["F", "2i", 0.1662, 0.5687, 0.2698], ["F", "2i", 0.2682, 0.1707, 0.5674], ["F", "2i", 0.4355, 0.7395, 0.8339]], "relaxed_in": "r²SCAN+U (U = 2.7 eV on Mo)", "starting_structure": "a calculated one, made by putting other elements into a structure from the Materials Project or the Crystallography Open Database and relaxing it with the learned potential PET-OMat"}, "ground_state": {"method": "r²SCAN+U", "program": "dft", "energy_above_hull_meV_per_atom": 0}, "notes_on_the_results": {"notes": ["By their coarse meshes of k-points, the list's energies can be several meV off.", "The lowest orders that were compared lie within 1 meV per magnetic atom of each other, so in this method the crystal would order only below about 10 K, if at all, unless other pairs of spins couple more strongly.", "The crystal's relaxation began in space group R-3m with 8 atoms in the primitive cell, and didn't keep that symmetry.", "The magnetic order is undecided, since the lowest states are too close to rank with confidence. One of them has opposed spins and no net moment, and the values are for another.", "No state is clearly lower than this one, of those found from nine collinear starts. The list's distances and energies, per Mo, are from rougher runs with fewer k-points, on the structure relaxed from parallel spins. With the full k-points, and relaxed only where that promised a gain, the best other state lies 0.2 meV per Mo lower. That is so slight that parallel spins are shown by convention. The gap depends on the order: in r²SCAN+U and on the same k-points, another state, with opposed spins and no net moment, has a gap that is 0.09 eV wider. The list leaves out further states, from 0.0 up.", "The electrons with a U may settle in several states, and this is the lowest that a search found in this cell. The orbitals with a U have less symmetry than the starting structure, and the atoms were free to follow. A run that starts from free atoms' orbitals, with high parallel spins, ends instead in a metal. That lies 60 meV per atom above the lowest state that a search of the orbitals finds, with both on a starting guess that a learned potential had relaxed and DFT hadn't."]}}